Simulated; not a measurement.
{"formula": "LuAl", "space_group": "Pbcm", "property": "relaxed structure and formation energy", "method": {"name": "r²SCAN", "program": "dft", "known_error": "On alloys and other crystals with few anions or none in our tests, it missed measured formation enthalpies by 0.05 eV per atom and volumes by 1.5% on average. Its competing phases and elements may have used any of our builds. Put on one zero, their energies agreed within 0.13 meV per atom in nine of ten, but about one magnetic run in fifty ended in another state."}, "notes": ["A learned potential took the relaxation's first steps, and DFT finished it. No distortion of lower symmetry was looked for, except any that an order of spins or orbitals brings, so the crystal may be unstable against one.", "The hull is built from a list of measured and predicted phases of these elements, in the same method. Most of those were relaxed by a learned potential and then loosely by DFT, which in a few left the potential's cell as it was.", "The states at the Fermi level are averaged over about 0.1 eV.", "A label such as Lu1 counts that element's sites, in the structure's order.", "The formation energy is relative to hcp Lu (ferromagnetic in r²SCAN, unlike the real metal; the moments lower that metal by about 25 meV per Lu atom) and fcc Al."], "structure": {"cell": {"a": 5.712, "b": 11.125, "c": 5.481}, "sites": [["Lu", "4d", 0.1032, 0.1691, 0.25], ["Lu", "4d", 0.3402, 0.4822, 0.25], ["Al", "4c", 0.5694, 0.25, 0], ["Al", "4d", 0.1571, 0.9038, 0.25]], "relaxed_in": "r²SCAN", "before_relaxation": {"source": "a calculated one from the Materials Project", "space_group": "Pbcm", "cell": {"a": 5.718, "b": 11.133, "c": 5.493}, "sites": [["Lu", "4d", 0.1045, 0.1693, 0.25], ["Lu", "4d", 0.3413, 0.4826, 0.25], ["Al", "4c", 0.5706, 0.25, 0], ["Al", "4d", 0.1566, 0.9036, 0.25]]}}, "values": {"formation_energy_eV_per_atom": -0.445, "energy_above_hull_meV_per_atom": 0, "cohesive_energy_eV_per_atom": 4.41, "band_gap_eV": 0.0, "states_at_fermi_level_per_eV_per_atom": 0.71, "unenhanced_sommerfeld_coefficient_mJ_per_K2_per_mol_of_atoms": 1.66, "density_g_per_cm3": 7.7, "volume_Å3_per_atom": 21.77, "magnetic_order": "none", "dimensions_of_bonding": 3, "is_polar": false, "nearest_neighbours_Å": {"Al–Al": 2.69, "Lu–Al": 2.97}, "neighbours": {"Lu1": "8 Al at 2.97 to 3.46 Å and 5 Lu (3 at 3.28 and 2 at 3.49 Å)", "Lu2": "8 Al at 2.97 to 3.32 Å and 5 Lu (1 at 3.28, 2 at 3.32 and 2 at 3.49 Å)", "Al1": "4 Al (2 at 2.69 and 2 at 2.74 Å) and 8 Lu at 3.13 to 3.46 Å [icosahedron]", "Al2": "2 Al at 2.69 Å (61° apart) and 8 Lu at 2.97 to 3.22 Å"}, "lowest_mixture_of_other_formulas": [{"formula": "Lu2Al", "space_group": "Pnma", "share_of_atoms": 0.5, "formation_energy_eV_per_atom": -0.323, "structure_is_by_analogy": true}, {"formula": "LuAl2", "space_group": "Fd-3m", "share_of_atoms": 0.5, "formation_energy_eV_per_atom": -0.543, "structure_is_from": "the Materials Project"}], "energy_above_that_mixture_meV_per_atom": -12}, "notes_on_the_results": {"notes": ["Only estimates put some other structures of this formula higher, so one may still be lower. They rest partly on stored DFT results in the DFT code's r²SCAN+rVV10, shifted by a fit to the scale of the DFT code's r²SCAN, and partly on a structure that a learned potential relaxed, and DFT didn't. The nearest are in space groups Cmcm and Pm-3m, and are estimated to lie about 15 and 30 meV per atom higher.", "The relaxed crystal is itself among the listed phases, one from the Materials Project, and the Materials Project or the COD lists a sample in its space group.", "No lower state came from starting with parallel or opposed spins."]}, "run_times": {"relaxation_and_ground_state": ["r²SCAN single point, 2 runs (16 atoms): 18 s (100 k-points, light settings) and 30 s (24 k-points, spin-polarised) on 4 vCPUs (AMD EPYC).", "r²SCAN single point, 9 runs (16 atoms): from 12 s to 19 s (both of those: 100 k-points, spin-polarised, light settings) on 16 vCPUs (AMD EPYC), summing to 2.2 min.", "r²SCAN relaxation (16 atoms, 120 k-points, 5 steps): 19 s on 16 vCPUs (AMD EPYC).", "r²SCAN single point with band energies (16 atoms, 144 k-points, bands at 137 k-points): 20 s on 16 vCPUs (AMD EPYC).", "Together these used 49 vCPU-minutes."]}}